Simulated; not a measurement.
{"formula": "BiCrO3", "space_group": "C2/c", "property": "band gap", "method": {"name": "HSE06, without phonons or spin–orbit coupling, but for the values that name the coupling", "program": "dft", "known_error": "In our tests on 44 magnetic insulators of 3d metals, HSE06 missed the measured gap, mostly an edge of absorption, by 0.7 eV on average, and was usually too wide."}, "notes": ["Whether the gap is direct is judged in the zone of the magnetic cell, which is twice as large as the crystal's primitive cell and folds its bands.", "Excitations within a partly filled d shell can absorb light far below this gap.", "That is with the moments along c, and is only an estimate, since a magnet's band edges may be other states in the two methods.", "The remaining notes are on the crystal's structure and ground state.", "The measured crystal that matches it was made under high pressure, and may be only metastable at normal pressure.", "r²SCAN+U can choose the wrong magnetic order, or give one to a crystal that really has none."], "caution": "The crystal's structure or ground state is in some doubt; see the notes after the results.", "values": {"band_gap_eV": 2.92, "gap_type": "indirect", "least_direct_gap_eV": 3.12, "band_gap_with_spin_orbit_eV": 2.63, "sizes_of_the_largest_moments_within_atomic_spheres_μB": {"Cr": 2.45}}, "measured": ["Measured: band gap 1.4 eV (monoclinic distorted perovskite, powder, soft X-ray emission and absorption).", "Measured: band gap 2.7 eV (approximate value).", "Measured: ordered moment 2.55 μB (monoclinic distorted perovskite, powder, for Cr, neutron diffraction)."], "structure": {"cell": {"a": 9.49, "b": 5.506, "c": 9.626, "beta": 108.71}, "sites": [["Bi", "8f", 0.1333, 0.2098, 0.6308], ["Cr", "4c", 0.25, 0.25, 0], ["Cr", "4e", 0, 0.2391, 0.25], ["O", "8f", 0.0861, 0.1968, 0.0863], ["O", "8f", 0.1449, 0.0238, 0.8419], ["O", "8f", 0.1543, 0.4718, 0.3668]], "relaxed_in": "r²SCAN+U (U = 1 eV on Cr)", "starting_structure": "a measured one from the Crystallography Open Database"}, "ground_state": {"method": "r²SCAN+U", "program": "dft", "energy_above_hull_meV_per_atom": 20, "band_gap_eV": 2.01, "band_gap_with_spin_orbit_eV": 1.72, "magnetic_order": "antiferromagnetic"}, "notes_on_the_results": {"notes": ["The gap with spin–orbit coupling is HSE06's, less the 0.29 eV that the coupling takes from the gap in r²SCAN+U on this structure.", "The remaining notes are on the crystal's structure and ground state.", "The ground state's band edges weren't searched for again with spin–orbit coupling, so its gap with that may be too wide."]}, "run_times": {"this_property": ["HSE06 single point with band energies (40 atoms, 16 k-points, bands at 2 k-points, spin-polarised): 64 s on 32 vCPUs (AMD EPYC)."]}}